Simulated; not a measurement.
{"formula": "LaMn2C2", "space_group": "Fddd", "property": "relaxed structure and formation energy", "method": {"name": "r²SCAN", "program": "dft", "known_error": "On magnetic metals in our tests, it missed measured formation enthalpies by 0.08 eV per atom and volumes by 2% on average. Its competing phases and elements may have used any of our builds. Put on one zero, their energies agreed within 0.13 meV per atom in nine of ten, but about one magnetic run in fifty ended in another state."}, "notes": ["A learned potential took the relaxation's first steps, and DFT finished it. No distortion of lower symmetry was looked for, except any that an order of spins or orbitals brings, so the crystal may be unstable against one.", "The hull is built from a list of measured and predicted phases of these elements, in the same method. Most of those were relaxed by a learned potential and then loosely by DFT, which in a few left the potential's cell as it was.", "In our tests the cohesive energies of 22 transition metals missed by 0.4 eV per atom on average, and a compound carries its elements' errors in proportion.", "The states at the Fermi level are averaged over about 0.1 eV.", "r²SCAN can give a metal moments that are too large, or that the real one lacks, and can choose the wrong order."], "values": {"formation_energy_eV_per_atom": -0.155, "energy_above_hull_meV_per_atom": 93, "cohesive_energy_eV_per_atom": 5.28, "band_gap_eV": 0.0, "states_at_fermi_level_per_eV_per_atom": 0.52, "unenhanced_sommerfeld_coefficient_mJ_per_K2_per_mol_of_atoms": 1.22, "density_g_per_cm3": 6.94, "volume_Å3_per_atom": 13.05, "magnetic_order": "antiferromagnetic", "kind_of_order_is_decided_in_this_method": true, "net_moment_μB_per_formula_unit": 0.0, "dimensions_of_bonding": 3, "is_polar": false, "nearest_neighbours_Å": {"Mn–C": 2.0, "La–C": 2.81}, "neighbours": {"La": "6 C (2 at 2.81 and 4 at 2.88 Å), 10 Mn (4 at 2.93, 4 at 3.38 and 2 at 3.43 Å) and 4 La at 3.59 Å [4 more C at 3.54 Å]", "Mn": "4 C (2 at 2.00 and 2 at 2.05 Å), 3 Mn (1 at 2.50 and 2 at 2.72 Å) and 5 La (2 at 2.93, 2 at 3.38 and 1 at 3.43 Å) [MnC₄ tetrahedron, angles 96 to 124°]", "C": "4 Mn (2 at 2.00 and 2 at 2.05 Å) and 3 La (1 at 2.81 and 2 at 2.88 Å)"}, "lowest_mixture_of_other_formulas": [{"formula": "La11Mn3C18", "space_group": "R-3", "share_of_atoms": 0.582, "formation_energy_eV_per_atom": -0.378, "structure_is_from": "the Materials Project"}, {"formula": "Mn4C", "space_group": "Pm-3m", "share_of_atoms": 0.364, "formation_energy_eV_per_atom": -0.076, "structure_is_from": "our own calculations"}, {"formula": "Mn", "share_of_atoms": 0.054}], "energy_above_that_mixture_meV_per_atom": 93}, "structure": {"origin_choice": 2, "cell": {"a": 6.286, "b": 8.865, "c": 9.366}, "sites": [["La", "8a", 0.125, 0.125, 0.125], ["Mn", "16g", 0.125, 0.125, 0.4916], ["C", "16f", 0.125, 0.4414, 0.125]], "relaxed_in": "r²SCAN", "before_relaxation": {"source": "a calculated one from the Alexandria database", "space_group": "Fddd", "origin_choice": 2, "cell": {"a": 6.167, "b": 8.568, "c": 9.37}, "sites": [["La", "8a", 0.125, 0.125, 0.125], ["Mn", "16g", 0.125, 0.125, 0.4904], ["C", "16f", 0.125, 0.4453, 0.125]]}}, "notes_on_the_results": {"notes": ["Through its 6 C, La shares edges with 4 La and 6 Mn, and corners with 4 La (La–C–La 156°) and 12 Mn. Through its 4 C, Mn shares edges with 3 La and 3 Mn, and corners with 6 La and 6 Mn (Mn–C–Mn 124 to 146°).", "The formation energy is relative to double hcp La, antiferromagnetic δ-Mn (lower in r²SCAN than its usual form) and graphite.", "Another structure of this formula, one from OQMD in space group I4/mmm, lies 30 meV per atom below the crystal. That structure has a formation energy of −0.185 eV per atom and 13.0 Å³ per atom, and is listed with 5 atoms in its primitive cell. On its own mesh of k-points, that structure's gap is zero in r²SCAN."]}, "run_times": {"relaxation_and_ground_state": ["The learned potential PET-OMat, first guess at the structure, which DFT may not use (10 atoms): 17 s on 4 vCPUs (AMD EPYC).", "r²SCAN single point (10 atoms, 72 k-points, spin-polarised): 16 s on 4 vCPUs (AMD EPYC).", "r²SCAN relaxation (10 atoms, 7×7×7 k-mesh, spin-polarised, 11 steps): 27 s on 16 vCPUs (AMD EPYC).", "r²SCAN single point, 13 runs (10 atoms): from 11 s (360 k-points, light settings) to 40 s (360 k-points, spin-polarised, light settings) on 4 vCPUs (AMD EPYC), summing to 5.0 min.", "r²SCAN single point, 17 runs (spin-polarised): from 10 s (10 atoms, 360 k-points, light settings) to 34 s (20 atoms, 180 k-points, light settings) on 16 vCPUs (AMD EPYC), summing to 4.5 min.", "r²SCAN relaxation, 5 runs (spin-polarised): from 18 s (10 atoms, 256 k-points, 9 steps) to 31 s (20 atoms, 128 k-points, 9 steps) on 16 vCPUs (AMD EPYC), summing to 2.0 min.", "r²SCAN single point with band energies (10 atoms, 9×9×9 k-mesh, bands at 280 k-points, spin-polarised): 36 s on 16 vCPUs (AMD EPYC).", "Together these used 2.4 vCPU-hours."]}}